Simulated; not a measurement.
{"formula": "Hf2Co3Ni", "space_group": "R-3m", "property": "optical response and colour of a metal", "method": {"name": "r²SCAN", "program": "dft", "known_error": "In our tests on 21 metals, its reflectance near 633 nm missed the measured one by 4 percentage points in the median, but by 19 to 28 in copper, TiN and AuAl₂, and in an earlier test by 38 in VN."}, "notes": ["The spectrum is that of independent particles, without local fields or spin–orbit coupling. The free electrons' damping isn't calculated, but taken as 0.1 eV. The transitions between bands are smeared by 0.1 eV, and their lifetimes, which would smooth peaks and dips, are left out.", "A reflectance is a flat surface's at normal incidence, and the colour is that of its mirror reflection in daylight. They and ε are means over polarisations. The film is free-standing and has that mean ε, and the sunlight is AM1.5G. The sphere is far smaller than the wavelength, and a value for a range is a mean over photon energy.", "These are the figures of the magnetic order that is given, and can change much with that order. The plasma energy and colour can be far off if the moments are false.", "The lowest plasmon is taken as the first energy at which ε₁ rises through zero with an ε₂ under 2, or under 5 if that zero is sharp. The strongest peak of energy loss can lie far higher. Over 8 eV ε₁ often grazes zero, so the plasmon can be many eV wide, and another zero could have counted. Its energy hasn't been tested against measurement.", "The remaining notes are on the crystal's structure and ground state.", "r²SCAN puts the magnetic metals Cr, Fe and Co too low in energy beside many of their compounds, so one that has been made can seem unstable, most of all where that element is among its competing phases.", "r²SCAN can give a metal moments that are too large, or that the real one lacks, and can choose the wrong order."], "values": {"unscreened_plasma_energy_of_free_electrons_eV": 3.41, "polarisation_of_plasmon_and_onset": "none, as they are those of the mean ε", "lowest_plasmon_eV": 16.23, "interband_onset_eV": null, "reflectance_percent": {"450 nm": 57, "550 nm": 61, "633 nm": 62, "650 nm": 62}, "permittivity_at_633_nm": {"ε1": -3.0, "ε2": 31}, "interband_ε2": {"0.5 eV": 54, "0.75 eV": 47, "1 eV": 49, "1.25 eV": 44, "1.5 eV": 38, "2 eV": 31, "3 eV": 17, "5 eV": 7.2}, "plasmonic_quality_−ε1/ε2_at_633_nm": 0.1, "colour_CIELAB": {"L*": 82, "a*": 0, "b*": 4, "C*": 4}, "sunlight_absorbed_by_an_opaque_piece_percent": 38, "daylight_through_a_10_nm_film_percent": 16, "width_of_hyperbolic_range_eV": 0.0, "absorption_of_a_small_sphere_in_water_um2_per_um3": {"400 to 700 nm": 12, "700 to 1350 nm": 3.4}, "mean_interband_ε2_from_800_to_2500_nm": 46}, "structure": {"cell": {"a": 4.797, "c": 12.336}, "sites": [["Hf", "6c", 0, 0, 0.3799], ["Co", "9d", 0.5, 0, 0.5], ["Ni", "3a", 0, 0, 0]], "relaxed_in": "r²SCAN", "starting_structure": "a calculated one from the Alexandria database"}, "ground_state": {"method": "r²SCAN", "program": "dft", "energy_above_hull_meV_per_atom": 39, "magnetic_order": "ferromagnetic"}, "notes_on_the_results": {"notes": ["The mean ε₁ first rises through zero at 0.51 eV, but with an ε₂ of 62 that is too damped to count as a plasmon. The lowest zero that is sharp, or has little loss, is the plasmon at 16.23 eV.", "The mean ε₂ of the transitions between bands is already over 1 at 0.3 eV, the lowest energy that is looked at, so no onset is given. A clear window, in which it stays under 1 just above the plasmon, is looked for only where the plasmon lies under 5 eV.", "The absorption of a small sphere of it in water has no strong, clear peak between 0.5 and 5 eV, but rises to 71 μm² per μm³ by 5 eV. The sphere's plasmon needs ε₁ near −3.5 and a small ε₂.", "From 1.39 eV to 1.78 eV, ε₁ is negative for one polarisation and positive for another, and that is the widest of several such stretches. But to count as hyperbolic it has to be larger in size than ε₂ in both, and no such range is 0.05 eV wide. Within that stretch it comes nearest at 1.59 eV, where ε is 7.3 + 38i across c and −7.4 + 39i along c."]}, "run_times": {"this_property": ["r²SCAN single point with independent-particle optics (6 atoms, 1,296 k-points, 648-point k-mesh for the optics, 122 bands, k·p interpolation between the k-points, spin-polarised): 2.4 min on 4 vCPUs (AMD EPYC)."]}}